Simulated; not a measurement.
{"formula": "Mg5Se4S", "space_group": "Immm", "property": "surface energy and band edges", "of": {"face": "(0 0 1)", "terminations": ["half a plane of MgSe, with MgSe at 1.93 Å beneath it as cut", "half a plane of MgSe, with Se at 1.93 Å beneath it as cut"]}, "method": {"name": "r²SCAN on a slab, with HSE06 for the band edges that are marked so", "program": "dft", "known_error": "In our tests on ten faces, ionisation energies were on average 0.4 eV off in HSE06 and 0.8 in r²SCAN, and up to 1.1 and 1.7 too low (MgO), and seven faces' affinities 0.3 and 0.4 eV off on average, and up to 0.9 and 1.2; the surface energy is untested."}, "notes": ["The cut leaves half of one plane on each side, and a face that ends in a whole plane can have very different values.", "The cut breaks 19.3 Mg–Se (2.72 to 2.76 Å) bonds per nm², for the two new faces together.", "The slab's two sides differ, so its energy and stress are their means, and any pair of numbers is in the order of the terminations.", "The slab is bare and stoichiometric. A learned potential (PET-OMat) chose its cut and starting positions, from which r²SCAN relaxed it, with its middle held. A reconstruction may have been missed.", "The remaining notes are on the crystal's structure and ground state.", "The gap in r²SCAN is typically 20 to 30% too narrow, by our tests."], "structure": {"cell": {"a": 3.83, "b": 5.422, "c": 19.167}, "sites": [["Mg", "2a", 0, 0, 0], ["Mg", "4i", 0, 0, 0.2016], ["Mg", "4i", 0, 0, 0.4055], ["Se", "4j", 0.5, 0, 0.0991], ["Se", "4j", 0.5, 0, 0.302], ["S", "2d", 0.5, 0, 0.5]], "relaxed_in": "r²SCAN", "starting_structure": "a calculated one from the Alexandria database", "slab": {"atoms": 60, "thickness_A": 28.8, "surface_cell": {"a": 5.42, "b": 7.66, "gamma": 90.0}}}, "values": {"mean_surface_energy_J_per_m2": 0.61, "ionisation_energy_eV": [5.37, 5.35], "electron_affinity_eV": [2.87, 2.84], "ionisation_energy_hse06_eV": [5.62, 5.59], "electron_affinity_hse06_eV": [2.93, 2.9], "mean_tensile_surface_stress_averaged_over_directions_N_per_m": 0.8, "outer_atoms_move_out_from_slab_middle_A": [{"Se": 0.0, "Mg": -0.35}, {"Se": 0.0, "Mg": -0.38}]}, "ground_state": {"method": "r²SCAN", "program": "dft", "energy_above_hull_meV_per_atom": 17, "magnetic_order": "none"}, "run_times": {"this_property": ["The learned potential PET-OMat, first guess at the structure, which DFT may not use (10 atoms): 14 s on 4 vCPUs (AMD EPYC).", "The learned potential PET-OMat, screening and relaxations of candidate slabs, 3 runs (at most 128 atoms): from 27 s (1 face) to 4.8 min (14 faces) on 16 vCPUs, summing to 6.0 min.", "r²SCAN relaxation in a fixed cell, 6 runs (cell with vacuum): from 17 s (40 atoms, 9 k-points, 4 steps) to 41 s (60 atoms, 9 k-points, 4 steps) on 16 vCPUs (AMD EPYC), summing to 2.8 min.", "r²SCAN single point, 6 runs (cell with vacuum): from 22 s (40 atoms, 8 k-points) to 53 s (60 atoms, 12 k-points) on 16 vCPUs (AMD EPYC), summing to 4.1 min.", "r²SCAN single point, 7 runs: from 14 s (10 atoms, 108 k-points) to 47 s (40 atoms, 12 k-points, cell with vacuum) on 4 vCPUs (AMD EPYC), summing to 3.4 min.", "r²SCAN single point with band energies, 3 runs (60 atoms, cell with vacuum): from 72 s (12 k-points, bands at 15 k-points) to 2.0 min (8 k-points, bands at 18 k-points) on 16 vCPUs (AMD EPYC), summing to 5.1 min.", "r²SCAN single point with band energies, 2 runs (10 atoms, bands at 1 k-point): 6 s (64 k-points) and 8 s (48 k-points) on 4 vCPUs (AMD EPYC).", "HSE06 single point with band energies (10 atoms, 64 k-points, bands at 1 k-point): 23 s on 16 vCPUs (Intel Xeon).", "HSE06 single point, 3 runs (40 atoms, cell with vacuum): from 9.0 min (4 k-points) to 10 min (3 k-points) on 16 vCPUs (AMD EPYC), summing to 29 min.", "Together these used 13 vCPU-hours.", "These runs were for 3 cuts of its faces together."]}}